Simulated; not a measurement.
{"formula": "TlTiO(PO4)", "space_group": "Pna2_1", "property": "the electronic and static permittivities, Born charges and optical vibrations at Γ", "method": {"name": "the dielectric response, starting from the crystal as relaxed in r²SCANh", "program": "our DFT code", "run_in": "r²SCANh", "by_quantity": ["birefringence: r²SCANh, of the electrons alone, at long wavelengths; in size", "refractive index: r²SCANh, of the electrons alone, at long wavelengths"], "in_general": "Perturbation theory gives the electronic permittivity and, except in most magnets, the Born charges. Where it can't take the ground state's functional, another stands in. Harmonic vibrations give the ions' part. Against measurements, r²SCAN's electronic permittivity was typically 5% off (HSE06's 2%), at worst 31% high or 66% low, and the top frequency 3%. Across 120 crystals, r²SCAN's static permittivity was typically 4% off below 20, and 21% above. Our DFT code gives the electrons' response and force constants. A repeat uses VASP. Our own scripts take slopes where runs give only forces or Berry phases, impose symmetry and sum rules, find the modes, and apply Gonze and Lee's formulas.", "caveats": ["Our DFT code calculated the response to a field and the vibrations at Γ by perturbation theory in r²SCANh, for the relaxed crystal. The force constants come from a coarser k-mesh than usual, and are corrected by the change that r²SCAN shows between the two. The field's k-mesh was a little too coarse. So the response is corrected by two thirds of the change that r²SCAN shows from that mesh to a converged one, since HSE06's electronic permittivity changed by about that share in our tests.", "Those differ slightly, which adds to the error of any difference between the runs, and can by itself fail a check."]}, "structure": {"cell": {"a": 12.928, "b": 6.49, "c": 10.532}, "sites": [["Tl", "4a", 0.1024, 0.1927, 0], ["Tl", "4a", 0.1167, 0.7885, 0.2445], ["Ti", "4a", 0.1299, 0.5, 0.5702], ["Ti", "4a", 0.2452, 0.7649, 0.8211], ["P", "4a", 0.0014, 0.337, 0.3145], ["P", "4a", 0.1815, 0.0049, 0.5628], ["O", "4a", 0.0127, 0.5401, 0.6903], ["O", "4a", 0.014, 0.4848, 0.4261], ["O", "4a", 0.0939, 0.8019, 0.8352], ["O", "4a", 0.0997, 0.2062, 0.2977], ["O", "4a", 0.1148, 0.1949, 0.5893], ["O", "4a", 0.116, 0.8143, 0.5328], ["O", "4a", 0.2228, 0.4631, 0.4338], ["O", "4a", 0.2223, 0.5503, 0.6883], ["O", "4a", 0.2488, 0.4621, 0.1782], ["O", "4a", 0.2461, 0.5457, 0.9489]], "relaxed_in": "r²SCANh", "starting_structure": "a measured one from the Crystallography Open Database"}, "values": {"electronic_permittivity": 4.0, "static_permittivity": 23.2, "refractive_index": 2.0, "birefringence": 0.069, "lowest_optical_vibration_at_Γ_in_cm⁻¹": 28, "highest_vibration_at_Γ_without_the_longitudinal_shift_in_cm⁻¹": 1123, "highest_vibration_at_Γ_with_the_longitudinal_shift_in_cm⁻¹": 1130}, "notes_on_the_results": {"notes": ["Our DFT code calculated the response to a field and the vibrations at Γ by perturbation theory in r²SCANh, for the relaxed crystal. The force constants come from a coarser k-mesh than usual, and are corrected by the change that r²SCAN shows between the two. The field's k-mesh was a little too coarse. So the response is corrected by two thirds of the change that r²SCAN shows from that mesh to a converged one, since HSE06's electronic permittivity changed by about that share in our tests. Uncorrected, its mean is 3.96.", "Electronic permittivity ε∞, with the ions held: 3.87 along a, 3.99 along b and 4.14 along c, with a mean of 4.00. Well below the gap and above the vibrations, the mean gives a refractive index of 2.000, and the birefringence is 0.069.", "Born charges in e, as means over directions, with their range over an element's sites: Tl +1.85, Ti +5.65 to +5.98, P +4.22 to +4.35, O −2.90 to −2.10.", "Static permittivity, with the ions free and the cell held: 17.2 along a, 20.7 along b and 31.8 along c, with a mean of 23.2. Of the 19.2 that the ions add to the mean, 2.04 comes from the vibration at 184 cm⁻¹ (kinetic energy 46% Ti and 46% O). The lowest vibration that adds 0.1 or more is at 30 cm⁻¹ (98% Tl), and adds 0.16. The polar vibrations' mean frequency, weighted by what each adds and taken over inverse squares, is 80 cm⁻¹.", "Optical vibrations at Γ, without the longitudinal shift, run from 28 to 1123 cm⁻¹, and number 189. The lowest one's kinetic energy is 98% Tl, and the highest one's 64% O and 35% P. With the field that a long polar wave brings, the highest frequency in any direction is 1130 cm⁻¹."]}, "run_times": {"this_calculation": ["Our DFT code, r²SCANh DFPT Γ-point phonons with their ground state (64 atoms, 4 k-points): 4.2 h on 32 vCPUs (AMD EPYC).", "Our DFT code, r²SCAN DFPT Γ-point phonons with their ground state, 2 runs (64 atoms): 3.7 min (4 k-points) and 6.3 min (12 k-points) on 16 vCPUs.", "Our DFT code, r²SCANh single point (64 atoms, 4 k-points): 57 s on 16 vCPUs (AMD EPYC).", "Our DFT code, r²SCANh DFPT permittivity and Born charges with their ground state (64 atoms, 4 k-points): 11 min on 32 vCPUs (AMD EPYC).", "Our DFT code, r²SCAN DFPT permittivity and Born charges with their ground state (64 atoms, 4 k-points): 4.3 min on 16 vCPUs (Intel Xeon).", "Our DFT code, r²SCAN DFPT permittivity and Born charges with their ground state (64 atoms, 12 k-points, further k-points of its own for the field's response): 75 s on 16 vCPUs (Intel Xeon).", "Together these used 146 vCPU-hours."]}}